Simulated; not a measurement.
{"title": "K dissolved in Ni₃Si", "series": ["Guests in Ni₃Si, on the Ni site", "Guests in Ni₃Si, on the Si site", "K in silicides, on a metal's site", "K in silicides, on a non-metal's site"], "method": "Plane-wave PAW DFT in our DFT code, in a neutral periodic cell of the ideal crystal, of fixed size, at 0 K, with no zero-point energy or spin–orbit coupling. The learned potential PET-MAD-S 1.6 proposed starting structures, and gives none of the values. r²SCAN relaxed them with quicker settings: a 2×2×2 k-mesh, a smearing of 0.2 eV, coarser grids, larger cores for a host's late metals, and plane waves that fade out around 390 eV. r²SCAN's energies are single points at those structures, on a 7×7×7 mesh (interpolated from a coarser one) with that cutoff at 510 eV and a search for lower electronic and magnetic states, and are extrapolated from a smearing of 0.1 eV to none. PBEsol, RPBE and optB86b-vdW gave single points on the coarse mesh, with spin only where r²SCAN has moments and with those structures stretched to each one's own lattice, and take r²SCAN's correction for the mesh.", "definitions": "A solution energy is that of putting one guest atom in the crystal, and is positive where that costs energy. The guest comes from body-centred cubic K. A removed host atom goes to a reservoir at either of two limits. Each is where the host meets that pure element (face-centred cubic Ni; diamond-cubic Si) or, if that comes first, where the other element's vacancies cost nothing. Each method has its own limits, which are named as in r²SCAN. These are outer bounds, which ignore antisites, the host's other compounds and any that the guest would form. A relaxation volume is by how much the defect would swell a free crystal, from the cell's pressure. The strain energy is roughly what that swelling would take off the solution energy, and hasn't been taken off. A route's highest saddle includes the making of any vacancy, and so is its activation energy in equilibrium, along its easiest direction. Routes and sites that aren't listed aren't compared, and may be lower.", "known_errors": "These solution energies haven't been checked against measurements. In compounds, activation energies were on average 51% off the measured ones, and 9 of 10 were too high. That misses our mark for the values. In tests, a final mesh 1.6 times as dense moved 9 solution energies by 0.03 eV on average (0.9% of their size, and 0.06 eV at most). Cells of twice the size moved 15 solution energies by 0.05 eV on average (1.4% of their size, and 0.19 eV at most). VASP in our DFT code's place moved 9 solution energies by 0.01 eV on average (0.3% of their size, and 0.03 eV at most).", "doubts": ["Some of these results are doubtful; see the notes after them."], "host": {"name": "Ni₃Si", "structure": "Cu₃Au type", "space_group": "Pm-3m (221)", "r²SCAN lattice constants, Å": [3.464, 3.464, 3.464], "r²SCAN bulk modulus, GPa": 240, "supercell": "108 sites, at least 10.39 Å from their images", "formation energy, eV per atom": {"r²SCAN": -0.43, "PBEsol": -0.53, "RPBE": -0.43, "optB86b-vdW": -0.45}, "r²SCAN mean Bader charges, e": {"Ni": -0.16, "Si": 0.47}, "r²SCAN chemical potentials, in eV from the pure elements'": {"Ni-rich": {"Ni": 0.0, "Si": -1.74}, "Si-rich": {"Ni": -0.58, "Si": 0.0}}}, "sites": {"on the Ni site": {"solution energy, eV": {"against pure Ni": {"r²SCAN": 7.1, "PBEsol": 6.81, "RPBE": 6.6, "optB86b-vdW": 6.29}, "Ni-rich": {"r²SCAN": 7.1, "PBEsol": 6.81, "RPBE": 6.6, "optB86b-vdW": 6.29}, "Si-rich": {"r²SCAN": 6.52, "PBEsol": 6.11, "RPBE": 6.03, "optB86b-vdW": 5.69}}, "agreement": "r²SCAN, PBEsol, RPBE and optB86b-vdW put its value against pure Ni from 6.29 to 7.10 eV, a spread of 11% of r²SCAN's value.", "in r²SCAN": {"guest's nearest atoms' distances, Å": {"Ni": [2.59, 2.59, 2.59, 2.59, 2.59, 2.59, 2.59, 2.59, 3.34, 3.34, 3.35, 3.35], "Si": [2.73, 2.73, 2.73, 2.73]}, "guest's Bader charge, e": 0.46, "guest's Bader volume, Å³": 11.4, "guest's moment, μB": 0.0, "relaxation volume, Å³": 17.5, "those distances in the perfect crystal, Å": {"Si": [2.45, 2.45, 2.45, 2.45], "Ni": [2.45, 2.45, 2.45, 2.45, 2.45, 2.45, 2.45, 2.45]}, "guest's distance from the site, Å": 0.0, "largest move of a host atom, Å": 0.28, "strain energy of the fixed cell, eV": 0.21, "atoms around the guest (x y z from it, Å)": "Ni 0.00 1.79 1.87; Ni 1.79 0.00 -1.87; Ni 0.00 -1.79 1.87; Ni 1.79 0.00 1.87; Ni 0.00 1.79 -1.87; Ni 0.00 -1.79 -1.87; Ni -1.79 0.00 -1.87; Ni -1.79 0.00 1.87; Si 1.93 1.93 0.00; Si 1.93 -1.93 0.00; Si -1.93 1.93 0.00; Si -1.93 -1.93 0.00; Ni 3.34 0.00 0.00; Ni 0.00 3.34 0.00; Ni 0.00 -3.35 0.00; Ni -3.35 0.00 0.00"}}, "on the Si site": {"solution energy, eV": {"against pure Si": {"r²SCAN": 6.89, "PBEsol": 7.01, "RPBE": 6.65, "optB86b-vdW": 6.33}, "Ni-rich": {"r²SCAN": 5.15, "PBEsol": 4.89, "RPBE": 4.95, "optB86b-vdW": 4.52}, "Si-rich": {"r²SCAN": 6.89, "PBEsol": 7.01, "RPBE": 6.65, "optB86b-vdW": 6.33}}, "agreement": "r²SCAN, PBEsol, RPBE and optB86b-vdW put its value against pure Si from 6.33 to 7.01 eV, a spread of 10% of r²SCAN's value.", "in r²SCAN": {"guest's nearest atoms' distances, Å": {"Ni": [2.62, 2.62, 2.62, 2.62, 2.62, 2.62, 2.62, 2.62, 2.62, 2.62, 2.62, 2.62]}, "guest's Bader charge, e": 0.49, "guest's Bader volume, Å³": 11.6, "guest's moment, μB": -0.01, "relaxation volume, Å³": 13.4, "those distances in the perfect crystal, Å": {"Ni": [2.45, 2.45, 2.45, 2.45, 2.45, 2.45, 2.45, 2.45, 2.45, 2.45, 2.45, 2.45]}, "guest's distance from the site, Å": 0.0, "largest move of a host atom, Å": 0.17, "strain energy of the fixed cell, eV": 0.12, "atoms around the guest (x y z from it, Å)": "Ni 0.00 -1.85 1.85; Ni 1.85 0.00 1.85; Ni 0.00 1.85 -1.85; Ni -1.85 0.00 1.85; Ni 1.85 0.00 -1.85; Ni 0.00 -1.85 -1.85; Ni 1.85 -1.85 0.00; Ni -1.85 0.00 -1.85; Ni 0.00 1.85 1.85; Ni -1.85 -1.85 0.00; Ni -1.85 1.85 0.00; Ni 1.85 1.85 0.00; Si 3.42 0.00 0.00; Si 0.00 0.00 -3.42; Si 0.00 3.42 0.00; Si -3.42 0.00 0.00; Si 0.00 -3.42 0.00; Si 0.00 0.00 3.42"}}}, "compared": {"Ni-rich": {"lowest of these sites": {"r²SCAN": "Si site", "PBEsol": "Si site", "RPBE": "Si site", "optB86b-vdW": "Si site"}, "each route's highest saddle over the guest on its lowest site, eV": {"by Ni vacancies": {"r²SCAN": 4.02, "PBEsol": 4.14, "RPBE": 3.52, "optB86b-vdW": 3.77}}}, "Si-rich": {"lowest of these sites": {"r²SCAN": "Ni site", "PBEsol": "Ni site", "RPBE": "Ni site", "optB86b-vdW": "Ni site"}, "each route's highest saddle over the guest on its lowest site, or in a pair with a vacancy where that lies lower, eV": {"by Ni vacancies": {"r²SCAN": 2.52, "PBEsol": 2.26, "RPBE": 2.04, "optB86b-vdW": 2.08}}, "such a pair's depth under the lowest site, with its vacancy paid for and with no clusters, eV": {"on Ni sites": {"r²SCAN": 1.03, "PBEsol": 0.75, "RPBE": 0.74, "optB86b-vdW": 0.68}}}}, "notes_on_the_results": {"doubts": ["The route by Ni vacancies has doubts, which its own record lists."]}, "run_times": ["r²SCAN relaxation of the perfect supercell, in our DFT code (108 atoms): 38 s on 16 vCPUs (AMD EPYC).", "r²SCAN single points at the full cutoff, on the fine mesh with a search for lower electronic states, and on the coarse mesh, in our DFT code, 3 runs (108 atoms): 57 to 80 s each on one H100.", "single points in PBEsol, RPBE, optB86b-vdW, in our DFT code, 3 runs (108 atoms): 10 to 28 s each on one H100.", "relaxations of a reference crystal or molecule in each functional, in our DFT code, 8 runs (1 to 8 atoms): 6 to 20 s each on 8 vCPUs (AMD EPYC).", "a search for single sites' forms with the learned potential PET-MAD-S 1.6, which only proposes structures, 2 runs (108 atoms): 121 to 127 s each on 4 vCPUs (AMD EPYC).", "r²SCAN relaxations of one site, in our DFT code, 2 runs (108 atoms): 55 to 66 s each on 8 vCPUs (AMD EPYC 9755)."]}